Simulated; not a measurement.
{"formula": "Zn2SnGeN4", "space_group": "I-4", "property": "surface energy and band edges", "of": {"face": "(0 0 1)", "terminations": ["Zn (out of ZnSn), with 2 N at 1.22 Å beneath it as cut", "Sn (out of ZnSn), with 2 N at 1.22 Å beneath it as cut"]}, "method": {"name": "r²SCAN on a slab, with HSE06 for the band edges that are marked so", "program": "dft", "known_error": "In our tests on ten faces, ionisation energies were on average 0.4 eV off in HSE06 and 0.8 in r²SCAN, and up to 1.1 and 1.7 too low (MgO), and seven faces' affinities 0.3 and 0.4 eV off on average, and up to 0.9 and 1.2; the surface energy is untested."}, "notes": ["The band edges given are the crystal's own.", "The surface stress is rough: in our test on one face of a metal, it went from 0.8 to 1.9 N/m with the mesh and the thickness.", "The cut shares one plane's atoms unevenly between the two sides, and a face that ends in a whole plane can have very different values.", "The cut breaks 9.3 Sn–N (2.06 Å) and 9.3 Zn–N (2.03 Å) bonds per nm², for the two new faces together.", "The slab's two sides differ, so its energy and stress are their means, and any pair of numbers is in the order of the terminations.", "The slab is bare and stoichiometric. A learned potential (PET-OMat) chose its cut and starting positions, from which r²SCAN relaxed it, with its middle held. A reconstruction may have been missed.", "The values leave out spin–orbit coupling.", "The remaining notes are on the crystal's structure and ground state.", "The gap in r²SCAN is typically 20 to 30% too narrow, by our tests."], "caution": "Some of these results are doubtful; see the notes after them.", "values": {"mean_surface_energy_J_per_m2": 2.72, "ionisation_energy_eV": [5.06, 5.35], "electron_affinity_eV": [3.9, 4.19], "ionisation_energy_hse06_eV": [5.19, 5.79], "electron_affinity_hse06_eV": [3.16, 3.76], "work_function_eV": [4.87, 5.16], "mean_tensile_surface_stress_averaged_over_directions_N_per_m": 0.9, "outer_atoms_move_out_from_slab_middle_A": [{"Zn": -0.55}, {"Sn": 0.14}]}, "structure": {"cell": {"a": 4.647, "c": 9.166}, "sites": [["Zn", "2a", 0, 0, 0], ["Zn", "2c", 0, 0.5, 0.25], ["Sn", "2b", 0, 0, 0.5], ["Ge", "2d", 0, 0.5, 0.75], ["N", "8g", 0.2306, 0.2647, 0.8673]], "relaxed_in": "r²SCAN", "starting_structure": "a calculated one from the Open Quantum Materials Database", "slab": {"atoms": 40, "thickness_A": 22.9, "surface_cell": {"a": 4.65, "b": 4.65, "gamma": 90.0}}}, "ground_state": {"method": "r²SCAN", "program": "dft", "energy_above_hull_meV_per_atom": 15, "magnetic_order": "none"}, "notes_on_the_results": {"notes": ["The slab has no gap, because its faces have states of their own or charge passes between them. Moments or a larger reconstruction could open a gap and lower the energy.", "HSE06 was run on a mesh that is coarse for a slab with no gap, so its band edges are less sure.", "HSE06 changes the step in potential across the face by 0.5 eV, far more than usual, so its band edges are less sure."]}, "run_times": {"this_property": ["The learned potential PET-OMat, first guess at the structure, which DFT may not use (8 atoms): 10 s on 4 vCPUs (AMD EPYC).", "The learned potential PET-OMat, screening and relaxations of candidate slabs, 4 runs (at most 128 atoms): from 44 s (1 face) to 6.1 min (14 faces) on 16 vCPUs, summing to 10 min.", "r²SCAN single point, 23 runs: from 16 s (48 atoms, 25 k-points, cell with vacuum) to 6.3 min (96 atoms, 49 k-points, cell with vacuum) on 16 vCPUs, summing to 41 min.", "r²SCAN single point, 9 runs: from 9 s (8 atoms, 128 k-points) to 40 s (24 atoms, 25 k-points, cell with vacuum) on 4 vCPUs (Intel Xeon), summing to 3.4 min.", "r²SCAN relaxation in a fixed cell, 8 runs (cell with vacuum): from 8 s (24 atoms, 16 k-points, 5 steps) to 2.4 min (48 atoms, 32 k-points, 5 steps) on 16 vCPUs, summing to 7.5 min.", "r²SCAN single point with band energies (48 atoms, 25 k-points, bands at 38 k-points, cell with vacuum): 94 s on 16 vCPUs (Intel Xeon).", "r²SCAN single point with band energies, 2 runs (8 atoms, bands at 1 k-point): 3 s (75 k-points) and 12 s (128 k-points) on 4 vCPUs (Intel Xeon).", "HSE06 single point (8 atoms, 128 k-points): 9 s on 16 vCPUs (AMD EPYC).", "HSE06 single point, 3 runs (cell with vacuum): from 75 s (32 atoms, 9 k-points) to 86 s (48 atoms, 10 k-points) on 16 vCPUs, summing to 4.0 min.", "Together these used 18 vCPU-hours.", "These runs were for 6 cuts of its faces together."]}}